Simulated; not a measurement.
{"material": "amorphous SiO₂/largely crystalline HfO₂ with an oxide layer of 75% Eu and 25% Rb", "family": "dipole layers between amorphous silica and largely crystalline hafnia", "design": {"dopant": "Rb", "codopant": "Eu", "share": 75}, "added_cations_1e14_per_cm2": {"Eu": 5.44, "Rb": 1.81}, "method": "Learned potentials made this structure. NEP89 quenched the two films, and PET-MAD relaxed them, and then, with every mass set to 25 u, melted the middle of the stack at 5000 K, held it at 3200 K for 4.5 ps, cooled it to 1400 K in 9 ps and then to 100 K, and relaxed it. r²SCAN in VASP at 420 eV (PAW, Γ point, dipole correction) then relaxed it for up to 12 steps, towards 0.12 eV/Å. Atoms tagged 0 stayed where the potentials put them, and those tagged 2 moved as one body. A threshold shift is the vacuum step of a blank, which is the same stack with a layer of HfO₂, less this stack's. The learned potential is poor for open 4f shells, so it melted Y in place of Eu, and only the DFT relaxation tells the two apart. There Eu is trivalent, with its 4f electrons held in the core, so their levels are left out of the gap. Our DFT code has no PAW file of Eu, Gd or Yb with 4f in the core, so VASP calculated these cells. The undoped ones are our DFT code's.", "check_against_measurements": "This method missed its check: for six elements, differences between mean shifts were 0.32 V off, where 0.25 was allowed and predicting no change gives 0.44. That supports a large change's direction, and not its size. The other quantities are unchecked. No measured shift was compared for Eu. No measured shift was compared for Rb.", "limits": "There is no silicon channel, gate metal or fixed charge, and the layer was put at the interface by hand. The potentials have no explicit long-range electrostatics. PET-MAD's energies favour large dipoles more than r²SCAN's do, so it probably exaggerates differences between layers. The slab's free faces can set its gap. The melt's height is fixed by an assumed volume for each oxide, which the added thickness mostly repeats.", "note": "This is one small glass. Its step scatters from glass to glass by 0.6 to 1.2 V, depending on the layer, so only the mean of many is a prediction. A state's shares are of its weight inside VASP's PAW spheres, and another division would give other shares.", "zero_of_the_shifts": "The blank only adds HfO₂ to HfO₂, which should shift nothing, yet its vacuum step lies 0.26 ± 0.05 V from that of the stack with no layer, for an unknown cause. So the zero of these shifts is unsure by about that much, and those from the blank were mostly more negative than the measured ones.", "threshold_shift_of_all_cells_V": {"mean": -0.809, "standard_error": 0.083, "cells": 127, "mean_from_the_stack_with_no_layer": -0.547}, "r2SCAN": {"vacuum_step_hafnia_less_silica_eV": -1.175, "slab_gap_eV": 3.588, "highest_filled_state_shares": {"O": 0.91, "Si": 0.0, "Hf": 0.01, "Rb": 0.0, "Eu": 0.08}, "lowest_empty_state_shares": {"O": 0.14, "Si": 0.0, "Hf": 0.86, "Rb": 0.0, "Eu": 0.0}, "threshold_shift_V": 0.408, "largest_force_left_eV_per_angstrom": 0.183, "dopants": {"Eu": {"effective_coordination_number": 5.15, "oxygen_bond_angstrom": 2.278, "share_of_its_oxygens_on_Si": 0.6, "share_of_its_oxygens_on_Hf": 0.44}, "Rb": {"effective_coordination_number": 5.72, "oxygen_bond_angstrom": 2.89, "share_of_its_oxygens_on_Si": 0.67, "share_of_its_oxygens_on_Hf": 0.5}}, "Si_O_Si_bridges": 40, "oxygens_on_one_Si": 16, "O_O_bonds": 0}, "structure_from_the_learned_potentials": {"cell_angstrom": [10.5, 10.5, 29.0], "elements": "O Si Si O O Si Si O O Si O O O O O O Si Si O O O O O Si O O O O O Si O O Si Si Si O O O O O Si O Si O O Si O Si O O O O O O Si Si Si O Si O Si O O O O O Si Si Si O O O O O Hf O O O O O Hf O Hf O Hf O O O O Hf O O O O O Hf O Hf Hf O Hf O O Hf Hf O O O O Hf O O Hf O O Hf Hf O Hf Hf O Hf Hf O O O Hf O O O O Hf O Hf O O Hf Hf O O O O O O O Rb O O Eu O O O O Rb Eu Eu O Eu Eu Eu O O", "tags": "100010010110110111110011000011111010011100101100100110011100101100100111222212212121221211222221122221211212112212211212111111212112211222111111111111111111111111", "positions_angstrom": [[10.265, 3.249, 15.619], [0.858, 0.258, 6.427], [0.683, 7.931, 6.079], [0.767, 7.976, 7.709], [6.447, 6.753, 15.449], [5.648, 7.048, 6.333], [1.409, 3.101, 6.492], [1.354, 8.66, 15.593], [6.904, 7.275, 5.281], [3.21, 1.163, 11.725], [1.344, 7.988, 11.861], [8.52, 2.298, 7.954], [6.766, 4.273, 15.018], [4.142, 1.535, 8.672], [2.857, 6.079, 7.798], [2.577, 0.226, 12.836], [2.198, 7.35, 16.101], [7.64, 5.697, 15.4], [0.458, 3.935, 11.72], [2.316, 8.77, 9.576], [10.346, 3.455, 6.234], [1.143, 9.414, 5.545], [4.717, 5.518, 12.348], [10.28, 8.451, 11.493], [4.306, 6.373, 5.677], [8.108, 4.556, 6.733], [7.948, 8.412, 7.366], [8.141, 2.042, 5.481], [9.442, 7.119, 11.109], [7.722, 2.626, 9.339], [8.816, 2.648, 10.533], [4.111, 7.866, 11.381], [5.155, 6.575, 11.219], [8.178, 8.204, 5.745], [5.248, 0.697, 9.613], [1.36, 10.481, 7.949], [1.685, 6.778, 5.551], [2.23, 1.643, 10.425], [5.91, 9.753, 9.172], [2.778, 4.526, 14.102], [8.206, 0.493, 6.035], [6.148, 6.028, 7.481], [9.438, 3.538, 11.787], [6.993, 0.261, 7.129], [3.836, 4.768, 16.62], [2.577, 7.8, 10.834], [1.627, 2.932, 8.079], [8.802, 3.104, 6.558], [10.334, 9.284, 10.023], [5.395, 8.51, 7.063], [6.852, 3.969, 8.984], [9.168, 2.624, 13.168], [4.829, 6.038, 9.693], [9.749, 0.4, 6.549], [2.838, 5.842, 6.204], [2.808, 2.419, 9.128], [8.194, 6.18, 10.789], [6.757, 6.867, 11.204], [6.639, 9.308, 7.798], [1.596, 1.596, 5.859], [9.643, 2.107, 14.655], [2.412, 4.269, 5.919], [8.831, 6.051, 14.425], [6.576, 1.606, 9.831], [9.667, 7.594, 5.555], [8.064, 9.692, 5.04], [3.372, 5.536, 9.233], [0.899, 9.18, 8.8], [7.376, 5.182, 8.05], [8.263, 6.003, 9.142], [2.381, 6.19, 10.373], [3.326, 3.939, 9.576], [4.473, 6.722, 22.149], [4.143, 8.471, 23.96], [2.994, 10.222, 23.534], [6.952, 4.972, 23.913], [10.472, 6.745, 18.391], [9.396, 8.475, 23.957], [6.994, 10.225, 21.954], [0.731, 10.147, 18.096], [0.33, 1.472, 22.427], [3.554, 7.344, 15.253], [5.587, 4.971, 22.435], [5.605, 1.797, 16.341], [2.997, 3.221, 23.531], [1.699, 4.977, 23.91], [0.654, 3.522, 18.112], [7.0, 6.716, 21.952], [6.033, 3.661, 18.171], [4.223, 8.723, 18.383], [4.47, 3.222, 22.141], [4.469, 10.225, 22.149], [9.722, 6.725, 22.144], [1.698, 1.472, 23.9], [9.395, 4.977, 23.96], [1.745, 10.154, 19.85], [2.948, 8.373, 19.969], [8.25, 6.722, 23.537], [5.585, 1.474, 22.439], [9.393, 1.468, 23.955], [8.249, 3.223, 23.542], [8.239, 5.156, 16.876], [1.745, 3.226, 21.947], [1.794, 3.377, 19.805], [4.415, 4.862, 18.447], [7.0, 3.222, 21.956], [0.884, 1.534, 20.219], [9.721, 3.226, 22.152], [8.091, 8.16, 19.375], [7.04, 10.112, 19.682], [9.715, 10.222, 22.139], [6.954, 8.472, 23.906], [7.117, 3.015, 16.532], [1.745, 10.219, 21.947], [1.749, 6.722, 21.947], [7.094, 3.337, 19.825], [6.764, 6.757, 19.846], [4.139, 1.476, 23.96], [9.62, 4.918, 18.366], [2.997, 6.721, 23.535], [0.439, 4.958, 20.275], [4.029, 1.263, 17.446], [1.619, 6.843, 19.687], [3.72, 9.886, 16.684], [9.08, 8.565, 16.434], [2.494, 1.807, 16.314], [0.336, 4.976, 22.433], [2.874, 5.233, 19.687], [1.702, 8.474, 23.904], [9.722, 9.027, 12.855], [0.42, 8.534, 20.267], [8.248, 10.221, 23.536], [6.951, 1.476, 23.915], [9.683, 8.739, 18.233], [2.57, 7.409, 17.731], [4.142, 4.968, 23.954], [0.334, 8.476, 22.429], [5.583, 8.473, 22.435], [5.74, 8.509, 20.35], [3.513, 0.159, 19.141], [5.728, 4.897, 20.335], [5.867, 9.936, 18.154], [8.494, 2.896, 18.32], [1.112, 6.164, 15.842], [8.198, 5.167, 19.742], [6.603, 9.528, 15.469], [8.33, 1.67, 15.601], [6.32, 1.492, 20.211], [10.114, 1.493, 17.441], [5.278, 6.786, 18.447], [3.458, 2.899, 18.783], [8.704, 0.077, 18.642], [4.522, 0.432, 11.019], [6.328, 2.64, 12.707], [2.563, 4.331, 12.062], [10.036, 7.775, 14.684], [3.715, 2.563, 12.303], [4.652, 5.646, 14.69], [2.166, 0.042, 14.949], [1.815, 4.027, 15.876], [0.118, 0.841, 14.902], [8.37, 4.807, 11.66]]}, "structure_after_r2SCAN": {"cell_angstrom": [10.5, 10.5, 29.0], "elements": "O Si Si O O Si Si O O Si O O O O O O Si Si O O O O O Si O O O O O Si O O Si Si Si O O O O O Si O Si O O Si O Si O O O O O O Si Si Si O Si O Si O O O O O Si Si Si O O O O O Hf O O O O O Hf O Hf O Hf O O O O Hf O O O O O Hf O Hf Hf O Hf O O Hf Hf O O O O Hf O O Hf O O Hf Hf O Hf Hf O Hf Hf O O O Hf O O O O Hf O Hf O O Hf Hf O O O O O O O Rb O O Eu O O O O Rb Eu Eu O Eu Eu Eu O O", "tags": "100010010110110111110011000011111010011100101100100110011100101100100111222212212121221211222221122221211212112212211212111111212112211222111111111111111111111111", "positions_angstrom": [[9.915, 3.858, 15.436], [0.858, 0.258, 6.427], [0.683, 7.931, 6.079], [0.767, 7.976, 7.709], [6.148, 7.574, 15.125], [5.648, 7.048, 6.333], [1.409, 3.101, 6.492], [0.878, 9.444, 15.708], [6.904, 7.275, 5.281], [3.095, 1.212, 11.788], [1.212, 8.074, 11.833], [8.52, 2.298, 7.954], [6.387, 5.038, 14.885], [4.12, 1.559, 8.689], [2.857, 6.079, 7.798], [2.333, 0.194, 12.729], [1.779, 8.139, 16.065], [7.286, 6.449, 15.152], [0.276, 4.029, 11.779], [2.302, 8.8, 9.59], [10.346, 3.455, 6.234], [1.143, 9.414, 5.545], [4.689, 5.602, 12.258], [10.193, 8.63, 11.433], [4.306, 6.373, 5.677], [8.108, 4.556, 6.733], [7.948, 8.412, 7.366], [8.141, 2.042, 5.481], [9.333, 7.303, 11.096], [7.701, 2.621, 9.329], [8.773, 2.734, 10.516], [4.012, 7.948, 11.469], [5.105, 6.71, 11.179], [8.178, 8.204, 5.745], [5.219, 0.72, 9.647], [1.36, 10.481, 7.949], [1.685, 6.778, 5.551], [2.224, 1.824, 10.471], [5.867, 9.777, 9.167], [2.425, 5.247, 13.903], [8.206, 0.493, 6.035], [6.148, 6.028, 7.481], [9.24, 3.704, 11.752], [6.993, 0.261, 7.129], [3.43, 5.698, 16.449], [2.488, 7.863, 10.883], [1.627, 2.932, 8.079], [8.802, 3.104, 6.558], [10.286, 9.37, 9.938], [5.395, 8.51, 7.063], [6.852, 3.969, 8.984], [8.754, 2.939, 13.126], [4.781, 6.215, 9.648], [9.749, 0.4, 6.549], [2.838, 5.842, 6.204], [2.822, 2.486, 9.127], [8.107, 6.365, 10.737], [6.682, 7.083, 11.124], [6.639, 9.308, 7.798], [1.596, 1.596, 5.859], [9.208, 2.632, 14.656], [2.412, 4.269, 5.919], [8.514, 6.717, 14.197], [6.561, 1.605, 9.826], [9.667, 7.594, 5.555], [8.064, 9.692, 5.04], [3.354, 5.615, 9.243], [0.899, 9.18, 8.8], [7.376, 5.182, 8.05], [8.219, 6.084, 9.11], [2.337, 6.253, 10.372], [3.361, 4.01, 9.549], [3.884, 7.742, 21.976], [3.554, 9.492, 23.787], [2.405, 11.242, 23.361], [6.362, 5.992, 23.74], [9.966, 7.731, 18.257], [8.807, 9.495, 23.784], [6.405, 11.246, 21.781], [0.234, 11.002, 17.983], [-0.259, 2.492, 22.254], [3.085, 8.212, 15.137], [4.998, 5.992, 22.262], [5.137, 2.714, 16.256], [2.408, 4.242, 23.358], [1.11, 5.998, 23.737], [0.173, 4.56, 17.97], [6.411, 7.736, 21.779], [5.546, 4.7, 18.0], [3.749, 9.661, 18.342], [3.881, 4.242, 21.968], [3.88, 11.245, 21.976], [9.132, 7.746, 21.971], [1.109, 2.492, 23.727], [8.806, 5.998, 23.787], [1.217, 11.12, 19.711], [2.385, 9.358, 19.836], [7.661, 7.743, 23.364], [4.996, 2.495, 22.266], [8.804, 2.488, 23.782], [7.659, 4.244, 23.369], [7.872, 6.014, 16.671], [1.156, 4.246, 21.774], [1.302, 4.385, 19.647], [3.9, 5.877, 18.291], [6.411, 4.243, 21.783], [0.335, 2.536, 19.98], [9.132, 4.246, 21.979], [7.549, 9.182, 19.306], [6.514, 11.13, 19.565], [9.125, 11.243, 21.966], [6.365, 9.492, 23.733], [6.663, 3.873, 16.462], [1.156, 11.24, 21.774], [1.16, 7.742, 21.774], [6.551, 4.368, 19.671], [6.252, 7.758, 19.703], [3.55, 2.497, 23.787], [9.122, 5.907, 18.241], [2.408, 7.742, 23.362], [-0.099, 5.95, 20.127], [3.582, 2.162, 17.376], [1.094, 7.805, 19.554], [3.274, 10.736, 16.644], [8.483, 9.445, 16.38], [2.052, 2.598, 16.232], [-0.254, 5.997, 22.26], [2.361, 6.196, 19.578], [1.112, 9.494, 23.731], [9.615, 9.448, 12.648], [-0.122, 9.506, 20.142], [7.659, 11.242, 23.363], [6.362, 2.497, 23.742], [9.131, 9.694, 18.14], [2.2, 8.166, 17.684], [3.552, 5.988, 23.782], [-0.255, 9.496, 22.256], [4.994, 9.494, 22.262], [5.16, 9.515, 20.18], [2.988, 1.138, 19.057], [5.171, 5.92, 20.174], [5.335, 10.979, 18.055], [7.996, 3.887, 18.275], [0.696, 6.954, 15.781], [7.648, 6.206, 19.556], [6.024, 10.354, 15.353], [7.893, 2.443, 15.667], [5.771, 2.52, 20.036], [9.708, 2.444, 17.489], [4.836, 7.78, 18.266], [2.954, 3.896, 18.611], [8.203, 1.049, 18.593], [4.473, 0.589, 11.077], [6.044, 3.231, 12.651], [2.395, 4.391, 12.012], [9.584, 8.561, 14.681], [3.451, 2.546, 12.634], [4.248, 6.498, 14.485], [1.808, 0.711, 14.866], [1.405, 4.809, 15.727], [-0.36, 1.349, 14.892], [8.216, 4.975, 11.562]]}, "run_times": ["melt and quench of 2 cells with the learned potential PET-MAD, 64 runs (162 atoms): 2,958 to 5,435 s each on 4 vCPUs (AMD EPYC, Intel Xeon).", "r²SCAN relaxation in VASP, 127 runs (162 atoms): 1,085 to 6,194 s each on 16 vCPUs (AMD EPYC, Intel Xeon).", "HSE06 single point in VASP, 4 runs (162 atoms): 1,265 to 1,934 s each on 16 vCPUs (AMD EPYC, Intel Xeon)."]}